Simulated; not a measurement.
{"formula": "Sr2Cu4SnGe3", "space_group": "P-4m2", "property": "electric field gradients and quadrupole couplings", "method": {"name": "r²SCAN", "program": "dft", "known_error": "In our tests on 74 crystals, 83 quadrupole couplings of various elements lay typically 10% from the measured ones, and within 25% four times in five, though small ones can be far off."}, "notes": ["The gradients are for atoms at rest. Vzz is the tensor's principal value of largest size. A coupling is the size of eQVzz/h, for the isotope's tabulated quadrupole moment Q (Stone, IAEA, INDC(NDS)-0833, 2021). A site's number counts its element's sites in the structure's order.", "Spin–orbit coupling is left out, which can move the gradients at and beside Sn. In our tests it moved some heavy elements' by next to nothing, and Bi's in Bi₂Se₃ by over half."], "caution": "Some of these results are doubtful; see the notes after them.", "values": {"sites": {"Sr": {"Vzz_1e21_V_per_m2": 2.35, "asymmetry": 0.21, "isotope": "87Sr", "quadrupole_coupling_size_MHz": 17.3, "highest_NQR_line_MHz": 2.88}, "Cu1": {"Vzz_1e21_V_per_m2": 0.25, "asymmetry": 0.0, "Vzz_axis": "along c", "isotope": "63Cu", "quadrupole_coupling_size_MHz": 1.31, "highest_NQR_line_MHz": 0.654}, "Cu2": {"Vzz_1e21_V_per_m2": 0.22, "asymmetry": 0.0, "Vzz_axis": "along c", "isotope": "63Cu", "quadrupole_coupling_size_MHz": 1.15, "highest_NQR_line_MHz": 0.573}, "Cu3": {"Vzz_1e21_V_per_m2": -1.52, "asymmetry": 0.29, "Vzz_axis": "along c (towards a neighbouring Ge)", "isotope": "63Cu", "quadrupole_coupling_size_MHz": 8.09, "highest_NQR_line_MHz": 4.1}, "Sn": {"Vzz_1e21_V_per_m2": -18.4, "asymmetry": 0.0}, "Ge1": {"Vzz_1e21_V_per_m2": -10.0, "asymmetry": 0.0, "isotope": "73Ge", "quadrupole_coupling_size_MHz": 47.5, "highest_NQR_line_MHz": 7.92}, "Ge2": {"Vzz_1e21_V_per_m2": 1.34, "asymmetry": 0.23, "isotope": "73Ge", "quadrupole_coupling_size_MHz": 6.35, "highest_NQR_line_MHz": 1.05}}}, "structure": {"cell": {"a": 4.3, "c": 10.42}, "sites": [["Sr", "2g", 0, 0.5, 0.2366], ["Cu", "1a", 0, 0, 0], ["Cu", "1b", 0.5, 0.5, 0], ["Cu", "2g", 0, 0.5, 0.643], ["Sn", "1c", 0.5, 0.5, 0.5], ["Ge", "1d", 0, 0, 0.5], ["Ge", "2g", 0, 0.5, 0.8794]], "relaxed_in": "r²SCAN", "starting_structure": "a calculated one from the Alexandria database"}, "ground_state": {"method": "r²SCAN", "program": "dft", "energy_above_hull_meV_per_atom": 46, "magnetic_order": "none"}, "notes_on_the_results": {"notes": ["At Cu1, a coarser mesh of k-points changes the gradient by 7%.", "At Cu2, a coarser mesh of k-points changes the gradient by 17%.", "By Löwdin's projections, Cu1's d orbitals hold 9.69 electrons, and dxy + dx²−y² − (dxz + dyz)/2 − dz² is 0.00, with z along the axis of Vzz; Cu2's d orbitals hold 9.69 electrons, and dxy + dx²−y² − (dxz + dyz)/2 − dz² is −0.01, with z along the axis of Vzz; Cu3's d orbitals hold 9.71 electrons, and dxy + dx²−y² − (dxz + dyz)/2 − dz² is 0.00, with z along the axis of Vzz. These counts move charge from anions to cations, so they compare only between sites with like neighbours, and to about 0.03 electron. A positive imbalance makes Vzz more positive, but uneven p orbitals, which aren't counted, often outweigh it.", "At Sr, Sn, Ge1 and Ge2, a coarser mesh of k-points may change the gradient by up to a quarter, or by 0.04 × 10²¹ V/m² where it is small."]}, "run_times": {"this_property": ["r²SCAN single point with electric field gradients (10 atoms, 2,000 k-points): 34 s on 16 vCPUs (AMD EPYC).", "r²SCAN single point with electric field gradients (10 atoms, 968 k-points): 57 s on 4 vCPUs (AMD EPYC).", "r²SCAN single point (10 atoms, 432 k-points): 40 s on 4 vCPUs (AMD EPYC).", "Together these used 16 vCPU-minutes."]}}